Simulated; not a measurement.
{"formula": "BaCu2Al3", "space_group": "P6/mmm", "property": "Bader charges", "method": {"name": "r²SCAN, with Bader's analysis of the density", "program": "our DFT code", "known_error": "In our tests on over 100 crystals, our DFT code's and VASP's mean charges of an element differed by 0.01 e in the median, and by about 0.3 e at most, in perchlorates, where our DFT code's match a calculation with all the electrons."}, "notes": ["A Bader charge is not an oxidation state: in a salt it's usually smaller, and in an alloy it also counts how the atoms share the space.", "Our own script averages the atoms' charges, and gives any maximum of the density on a bond between two like atoms of a non-metal or metalloid to those atoms.", "Electrons between the atoms, as in an electride, count as an atom's unless the density has a maximum there."], "caution": "The crystal's structure or ground state is in some doubt; see the notes after the results.", "structure": {"cell": {"a": 5.662, "c": 4.144}, "sites": [["Ba", "1a", 0, 0, 0], ["Cu", "2c", "1/3", "2/3", 0], ["Al", "3g", 0.5, 0, 0.5]], "relaxed_in": "r²SCAN", "starting_structure": "a calculated one from the Alexandria database"}, "values": {"mean_charges_e": {"Ba": 1.1, "Cu": -1.11, "Al": 0.38}, "mean_basin_volumes_Å3": {"Ba": 24.5, "Cu": 20.1, "Al": 16.8}}, "ground_state": {"method": "r²SCAN", "program": "our DFT code", "energy_above_hull_meV_per_atom": 96, "magnetic_order": "none"}, "notes_on_the_results": {"notes": ["The remaining notes are on the crystal's structure and ground state.", "The crystal lies 96 meV per atom above another structure of this formula, one from OQMD in space group Cmcm."]}, "run_times": {"this_property": ["Our DFT code, r²SCAN single point with Bader charges (6 atoms, 972 k-points): 21 s on 4 vCPUs (Intel Xeon)."]}}